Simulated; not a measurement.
{"formula": "Bi2ZnZrO6", "space_group": "R3", "property": "point defect", "of": {"defect": "Al on Zn's site"}, "method": {"name": "HSE06 supercell at one k-point, with the atoms held where r²SCAN left them after a search in PBEsol, and corrected for its size", "program": "VASP 6.6.1, with our DFT code for the band gap and the permittivities, and pydefect 0.10.1 for the correction"}, "notes": ["Charges from +1 to −1 were calculated, in a supercell of 60 atoms whose images lie 10.0 Å apart. There, at one mean-value k-point, away from Γ, VASP relaxed eleven defect structures with PBEsol, and then, with r²SCAN, the best at each charge that the defect held. A relaxation stops, often at its first step in the second functional, once it is predicted to gain under 4 meV more in the first or 8 meV in the second, and that gain is counted. One that runs out of steps may have up to 50 meV left. The size correction (after Kumagai and Oba) uses a static permittivity of 26 to 39 by axis.", "Only the nearest neighbours are listed, so longer bonds may be left out.", "In such a compound of Bi, HSE06's gap may be too wide as well as too narrow, and the levels' depths err with it.", "The remaining notes are on the crystal's structure and ground state.", "With spin–orbit coupling a gap in r²SCAN is usually too narrow, so it needn't be nearer the real one than the gap without."], "values": {"host_band_gap_eV": 4.26, "stable_charges": [1, -1], "transition_levels": [{"charges": "+1/-1", "above_valence_band_eV": 3.4, "below_conduction_band_eV": 0.86}]}, "structure": {"cell": {"a": 5.761, "c": 14.417}, "sites": [["Bi", "3a", 0, 0, 0], ["Bi", "3a", 0, 0, 0.4999], ["Zn", "3a", 0, 0, 0.2215], ["Zr", "3a", 0, 0, 0.7154], ["O", "9b", 0.0991, 0.3549, 0.7763], ["O", "9b", 0.0974, 0.7345, 0.2766]], "relaxed_in": "r²SCAN", "starting_structure": "a calculated one from the Alexandria database"}, "ground_state": {"method": "r²SCAN", "program": "our DFT code", "energy_above_hull_meV_per_atom": 74, "magnetic_order": "none"}, "notes_on_the_results": {"notes": ["VASP then ran HSE06 on four of the defect's structures and on the perfect cell, with the atoms held. Those are the states that were stable in r²SCAN or might become so, and the hybrid hasn't tested any other charge. The valence-band top is the perfect cell's highest level, moved by r²SCAN's step from its k-point to the true top, and the gap of 4.3 eV is HSE06's by our DFT code. These values leave out spin–orbit coupling, which narrows the ground state's gap by 0.44 eV.", "As the Fermi level rises through the gap, the defect's charge goes from +1 to −1. (+1/−1) lies 3.40 eV above the valence-band top and 0.86 eV below the conduction-band bottom. It takes more than one electron at once (negative U), and there the charge 0 lies 0.24 eV higher.", "Counting from the valence-band top, the study from r²SCAN's energies, in the same gap, has (+1/0) at 3.32 eV; (0/−1) at 3.40 eV. That study's energy at a charge of 0 isn't plain r²SCAN's, whose self-interaction tends to spread a carrier. The trapped electron's energy is taken from its orbital, as calculated in the same structure without that carrier.", "At a charge of +1, it has 6 O at 1.92 to 2.05 Å, where Zn had 6 O at 2.04 to 2.29 Å. At a charge of −1, it has 6 O at 1.95 to 2.00 Å, where Zn had 6 O at 2.04 to 2.29 Å, and one Bi atom has moved 0.9 Å away from the defect's site.", "With self-interaction taken out, the study in r²SCAN traps an electron 0.94 eV from the conduction-band bottom, at a charge of 0. Methods can differ by half an eV or more on such a carrier, even on one structure.", "The remaining notes are on the crystal's structure and ground state.", "Without spin–orbit coupling, a wide gap in r²SCAN of an oxide of Bi is typically within about 10% of the measured edge of absorption."], "on_the_method": {"known_error": "Twenty donors' levels were 0.13 eV from measured ones on average, but the eight deeper than 0.1 eV were 0.3 off and the worst 1.2."}}, "run_times": {"this_property": ["Our DFT code, r²SCAN single point (10 atoms, 4×4×4 k-mesh): 6 s on 4 vCPUs (AMD EPYC).", "Our DFT code, HSE06 single point with band energies (10 atoms, 50 k-points, bands at 2 k-points): 28 s on 16 vCPUs (Intel Xeon).", "Our DFT code, r²SCAN single point with band energies (10 atoms, 5×5×5 k-mesh, bands at 4 k-points): 9 s on 4 vCPUs (AMD EPYC).", "Our DFT code, r²SCAN DFPT Γ-point phonons, permittivity and Born charges with their ground state (10 atoms, 4×4×4 k-mesh, further k-points of its own for the field's response): 21 s on 16 vCPUs (AMD EPYC).", "pydefect, finite-size charge corrections, 19 runs: 2 to 3 s each on 4 vCPUs (AMD EPYC), summing to 47 s.", "Its runs, timed or not, include those on the perfect crystal, and the semilocal search for the defect's structures."]}}